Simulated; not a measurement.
{"formula": "Sc2Co3Ru", "space_group": "R-3m", "property": "Bader charges", "method": {"name": "r²SCAN, with Bader's analysis of the density", "program": "our DFT code", "known_error": "In our tests on over 100 crystals, our DFT code's and VASP's mean charges of an element differed by 0.01 e in the median, and by about 0.3 e at most, in perchlorates, where our DFT code's match a calculation with all the electrons."}, "notes": ["A Bader charge is not an oxidation state: in a salt it's usually smaller, and in an alloy it also counts how the atoms share the space.", "Our own script averages the atoms' charges, and gives any maximum of the density on a bond between two like atoms of a non-metal or metalloid to those atoms.", "Electrons between the atoms, as in an electride, count as an atom's unless the density has a maximum there.", "The remaining notes are on the crystal's structure and ground state.", "r²SCAN puts the magnetic metals Cr, Fe and Co too low in energy beside many of their compounds, so one that has been made can seem unstable, most of all where that element is among its competing phases.", "r²SCAN can give a metal moments that are too large, or that the real one lacks, and can choose the wrong order."], "caution": "The crystal's structure or ground state is in some doubt; see the notes after the results.", "structure": {"cell": {"a": 4.95, "c": 12.298}, "sites": [["Sc", "6c", 0, 0, 0.3748], ["Co", "9d", 0.5, 0, 0.5], ["Ru", "3a", 0, 0, 0]], "relaxed_in": "r²SCAN", "starting_structure": "a calculated one from the Alexandria database"}, "values": {"mean_charges_e": {"Sc": 1.5, "Co": -0.58, "Ru": -1.26}, "mean_basin_volumes_Å3": {"Sc": 10.8, "Co": 15.0, "Ru": 20.3}}, "ground_state": {"method": "r²SCAN", "program": "our DFT code", "energy_above_hull_meV_per_atom": 3, "magnetic_order": "ferromagnetic"}, "notes_on_the_results": {"notes": ["The remaining notes are on the crystal's structure and ground state.", "The search of magnetic orders also led to another form, with space group C2/m and 14.52 Å³ per atom, which is 4 meV per atom lower.", "The ground state leaves out spin–orbit coupling, which is strong on Ru, and can change or remove the moments, and with them the order and any gap."]}, "run_times": {"this_property": ["Our DFT code, r²SCAN single point with Bader charges (6 atoms, 1,024 k-points, spin-polarised): 64 s on 4 vCPUs (AMD EPYC)."]}}